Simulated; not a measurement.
{"formula": "ZrO2", "space_group": "P4_2/nmc", "property": "point defect", "of": {"defect": "Cu on Zr's site"}, "method": {"name": "DD-RSH-CAM supercell at one k-point, with the atoms relaxed from where r²SCAN left them after a search in PBEsol, and corrected for its size, with r²SCAN's changes of energy in a larger supercell of 144 atoms", "program": "VASP 6.6.1, with our DFT code for the band gap and the permittivities, and pydefect 0.10.1 for the correction", "known_error": "Only four levels of V to Ni in semiconductors were checked, which were 0.5 eV from measured ones on average and up to 1.2; those tests had no larger supercell and no relaxation in the hybrid. This method failed a later check on 3d metals on a host atom's site, though it would have passed without the cases in Ge. It missed 4 of 13 measured levels, and we allowed at most a fifth. With each missed one put at a band edge, it was off by 27% of the gap on average, and a guess of mid-gap by 28%. That leaves out 32 more, which it hadn't settled or hadn't been run for. Of the 8 in hosts other than Ge it missed 1, and was off by 19%, against that guess's 23%."}, "notes": ["Charges from +3 to −3 were calculated, in a supercell of 60 atoms whose images lie 9.6 Å apart. There, at one mean-value k-point, away from Γ, VASP relaxed 33 defect structures with PBEsol, and then, with r²SCAN, the best at each charge that the defect held. A relaxation stops, often at its first step in the second functional, once it is predicted to gain under 4 meV more in the first or 8 meV in the second, and that gain is counted. One that runs out of steps may have up to 50 meV left. The size correction (after Kumagai and Oba) uses a static permittivity of 18 to 75 by axis.", "Where Cu has a partly filled d or f shell, its levels are less sure, since its starting structures and spins come from semilocal functionals, and a hybrid too can misplace such a shell.", "The remaining notes are on the crystal's structure and ground state.", "The gap in r²SCAN is typically 20 to 30% too narrow, by our tests."], "caution": "Some of these results are doubtful; see the notes after them.", "values": {"host_band_gap_eV": 6.66, "stable_charges": [3, -2, -3], "further_charges_may_be_stable": true, "transition_levels": [{"charges": "+3/-2", "above_valence_band_eV": 1.9, "below_conduction_band_eV": 4.76}, {"charges": "-2/-3", "above_valence_band_eV": 5.15, "below_conduction_band_eV": 1.51}]}, "structure": {"origin_choice": 2, "cell": {"a": 3.601, "c": 5.228}, "sites": [["Zr", "2a", 0.75, 0.25, 0.75], ["O", "4d", 0.25, 0.25, 0.0532]], "relaxed_in": "r²SCAN", "starting_structure": "a calculated one from the Materials Project"}, "ground_state": {"method": "r²SCAN", "program": "our DFT code", "energy_above_hull_meV_per_atom": 27, "magnetic_order": "none"}, "notes_on_the_results": {"notes": ["VASP then relaxed the perfect cell and seven of the defect's structures in DD-RSH-CAM, on the same lattice. The perfect cell's atoms moved by up to 0.02 Å, which gained 0.04 eV, and the defect's structures were given the same moves beforehand. The valence-band top is the perfect cell's highest level, moved by r²SCAN's step from its k-point to the true top. The gap of 6.66 eV is DD-RSH-CAM's by our DFT code on r²SCAN's structure, plus the 0.04 eV by which relaxing widened it at the cell's k-point. DD-RSH-CAM's share of exact exchange falls from 100% at short range to 20% at long range, which is the inverse of the crystal's electronic permittivity, and is half way between at 0.3 Å. Where a band edge is made of d levels whose shell isn't full, DD-RSH-CAM's gap can be far too wide: by 1 to 3 eV in the monoxides from MnO to NiO (Liu et al., 2020, J. Phys.: Condens. Matter 32, 015502). In our tests it is 0.7 eV too wide in TiO₂, whose shell is empty, and in LiCoO₂, whose cobalt has no moment, it is 6.5 eV where HSE06 gives 4.2.", "With r²SCAN, VASP also relaxed the states that are stable or nearly so in a larger supercell, of 144 atoms whose images lie 12.7 Å apart, and corrected them likewise. That changed their energies by +0.03 eV at +3, +0.16 eV at +2, −0.06 eV at +1, 0.00 eV at 0, 0.00 eV at −1, +0.04 eV at −2 and +0.09 eV at −3. DD-RSH-CAM wasn't run in that cell, and its energies at those charges are given the same changes. A still larger cell might move a level by up to as much again, either way.", "As the Fermi level rises through the gap, the defect's charge goes from +3 to −2, then −3. (+3/−2) lies 1.90 eV above the valence-band top and 4.76 eV below the conduction-band bottom. It takes more than one electron at once (negative U), and there the charge +2 lies 0.27 eV higher, +1 lies 0.26 eV higher, 0 lies 0.73 eV higher and −1 lies 0.52 eV higher. (−2/−3) lies 5.15 eV above the valence-band top and 1.51 eV below the conduction-band bottom.", "Counting from the valence-band top, the study from r²SCAN's energies, in HSE06's gap of 5.7 eV, has (+3/+2) at 1.18 eV; (+2/+1) at 1.30 eV; (+1/−1) at 1.47 eV; (−1/−2) at 2.04 eV; (−2/−3) at 3.76 eV. That puts (+3/+2) 4.53 eV, (+2/+1) 4.41 eV, (+1/−1) 4.23 eV, (−1/−2) 3.66 eV and (−2/−3) 1.95 eV below HSE06's conduction-band bottom.", "At a charge of −3, it has 8 O at 2.22 to 2.60 Å, where Zr had 8 O at 2.06 to 2.41 Å. At a charge of −2, with one unpaired electron and 89% of the atoms' spin on one Cu, it has 6 O at 1.97 to 2.49 Å, where Zr had 8 O at 2.06 to 2.41 Å (of which 2 O are now 2.85 Å away), and lies 0.3 Å off the site. At a charge of +3, with two unpaired electrons and 78% of the atoms' spin on one Cu and three O, it has 5 O at 1.89 to 2.38 Å, where Zr had 8 O at 2.06 to 2.41 Å (of which 3 O are now 2.39 to 2.97 Å away), and lies 0.7 Å off the site, and one O atom has moved 1.2 Å off its site, and two O have formed a bond of 1.30 Å.", "At a charge of +1 it can rearrange, but the best such structure that was found misses being stable by 0.26 eV where it comes nearest: it has 5 O at 1.79 to 2.34 Å, where Zr had 8 O at 2.06 to 2.41 Å (of which 3 O are now 2.42 to 3.12 Å away), and lies 0.7 Å off the site, and one O atom has moved 1.4 Å off its site, and two O have formed a bond of 1.44 Å.", "The defect's own relaxation in DD-RSH-CAM gained 1.34 eV at +3, 0.20 eV at +2, 0.10 eV at +1, 1.08 eV at 0, 0.05 eV at −1, 0.06 eV at −2 and 0.18 eV at −3.", "The following capture's numbers are only for information, and aren't settled, since one of its two states isn't counted as stable. At a charge of +3 the defect can capture an electron from the conduction-band bottom, which frees 4.48 eV. The atoms then move, by 8.0 amu^½ Å in mass-weighted distance, and give 1.27 eV to phonons, so the emission peaks at 3.22 eV. Of that relaxation, 0.34 eV is the correction for the cell's size, mostly for the ions' polarisation beyond it. The motion and its forces are only those within the cell. By the forces that set off that motion, the phonons' mean energy is 50 meV, and so the Huang–Rhys factor is 26. That makes the band 0.59 eV wide at half its height in the cold, and 0.68 eV at 300 K. The two states' parabolas cross 2.0 eV up, which is the classical barrier to capture without light. Any error in DD-RSH-CAM's gap passes into these energies. This capture is at the level (+3/+2), 2.18 eV above the valence-band top and 4.48 eV below the conduction-band bottom. That isn't among the levels above, since the state at a charge of +2 misses being stable by 0.27 eV where it comes nearest. In that state, with one unpaired electron and 70% of the atoms' spin on one Cu and two O, it has 6 O at 1.82 to 2.56 Å, where Zr had 8 O at 2.06 to 2.41 Å (of which 2 O are now 2.42 to 3.11 Å away), and lies 0.7 Å off the site, and 2 O atoms have moved 0.8 to 0.9 Å off their sites, and two O have formed a bond of 1.29 Å.", "No charge more positive than +3 was calculated, though it may reach one, so a level may be missing. Each charge's spin was chosen at a k-point that splits degenerate levels, and in PBEsol unless another came close there, so a higher one may be the true one. Only the nearest neighbours are listed, so longer bonds may be left out.", "In r²SCAN another spin lay about as low at a charge of −1. The hybrid may not have been run with that spin, so such a charge may be more stable than it seems here.", "The functionals r²SCAN, HSE06 and DD-RSH-CAM agree that this defect can turn positive (a donor level) or negative (an acceptor level), but not on its charges: in r²SCAN it is stable at a charge of +3, +2, +1, −1, −2 and −3; in HSE06 at +3, +2, +1, −2 and −3; in DD-RSH-CAM at +3, −2 and −3. A level counts here however deep it is, and needn't dope the crystal. Further charges may be stable in each. Of the levels that can be compared, (−2/−3) differs most: r²SCAN, HSE06 and DD-RSH-CAM put it 66%, 67% and 77% of the way up their gaps, and differ by 11% of the gap. These results aren't independent: each hybrid starts from r²SCAN's structures and spins and tries no other charge, and r²SCAN takes HSE06's band edges.", "Across a series of dopants on Zr's site in this crystal, r²SCAN, HSE06 and DD-RSH-CAM mostly agree on the trend of the levels that all three give as values. Among 11 dopants, 37 pairs of those levels have the same charges and lie at least 5% of the gap apart in some functional, and all three put 35 of these pairs in the same order. That leaves out any level that one of them doesn't settle, on which they may agree less. On whether a dopant can turn positive, negative, both or neither anywhere in the gap, they agree for 9 of the 9 whose stable charges all three give.", "The remaining notes are on the crystal's structure and ground state.", "The crystal lies 27 meV per atom above another structure of this formula, a measured one (COD 2300296) in space group P2_1/c."]}, "run_times": {"this_property": ["Our DFT code, r²SCAN DFPT permittivity and Born charges with their ground state (6 atoms, 150 k-points, further k-points of its own for the field's response): 7 s on 4 vCPUs (AMD EPYC).", "Our DFT code, RPA@r²SCAN dielectric matrix at one q-point with its ground state (6 atoms, 8 k-points, 609 empty bands, 150 eV screening cutoff): 5 s on 4 vCPUs (AMD EPYC).", "Our DFT code, DD-RSH-CAM single point (6 atoms, 72 k-points): 10 s on 16 vCPUs (AMD EPYC).", "Our DFT code, DD-RSH-CAM's screened stand-in single point with band energies (6 atoms, 72 k-points, bands at 4 k-points): 15 s on 16 vCPUs (AMD EPYC).", "Our DFT code, r²SCAN single point (6 atoms, 150 k-points): 6 s on 4 vCPUs (Intel Xeon).", "Our DFT code, HSE06 single point with band energies (6 atoms, 72 k-points, bands at 4 k-points): 11 s on 16 vCPUs (AMD EPYC).", "Our DFT code, r²SCAN single point with band energies (6 atoms, 256 k-points, bands at 4 k-points): 9 s on 4 vCPUs (Intel Xeon).", "Our DFT code, r²SCAN DFPT Γ-point phonons, permittivity and Born charges with their ground state (6 atoms, 150 k-points, further k-points of its own for the field's response): 19 s on 4 vCPUs (AMD EPYC).", "pydefect, finite-size charge corrections, 50 runs: 2 to 4 s each on 4 vCPUs, summing to 2.0 min.", "Its runs, timed or not, include those on the perfect crystal, and the semilocal search for the defect's structures."]}}